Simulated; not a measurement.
{"formula": "GdTiO3", "space_group": "Pnma", "property": "refractive index and optical absorption", "method": {"name": "r²SCAN+U by independent particles, moved to HSE06's gap, without excitons, local fields, phonons or spin–orbit coupling", "program": "dft", "known_error": "We have no test on magnets, and in our tests on 54 other crystals with direct gaps over 1.2 eV, it missed the refractive index measured below the gap by 3% on average."}, "notes": ["In a magnet one shift for all transitions is crude, and those within an ion's own shell, which colour many such crystals, are missing. r²SCAN+U misplaces the f levels of Gd, so the transitions from or to them are unreliable.", "HSE06 can hold up moments and open a false gap in a compound that is really a metal, as many with one d electron or a mixed valence are.", "The onsets share the error of HSE06's gap. In our tests on 44 magnetic insulators of 3d metals, HSE06 missed the measured gap, mostly an edge of absorption, by 0.7 eV on average, and was usually too wide.", "The remaining notes are on the crystal's structure and ground state.", "In our tests on oxides, the gap in r²SCAN with a U missed measured ones by 0.5 eV on average, and was about as often too wide as too narrow.", "r²SCAN+U can choose the wrong magnetic order, or give one to a crystal that really has none."], "caution": "Some of these results are doubtful; see the notes after them.", "values": {"refractive_index_at_long_wavelengths": 2.29, "electronic_permittivity": 5.25, "refractive_index_at_589_nm": 2.58, "refractive_index_at_589_nm_by_polarisation": {"along a": 2.68, "along b": 2.41, "along c": 2.65}, "birefringence_at_long_wavelengths": 0.09, "birefringence_at_589_nm": 0.278, "abbe_number": null, "onset_of_direct_absorption_at_1_per_μm_eV": 2.31, "onset_above_band_gap_eV": 0.23, "onset_of_direct_absorption_at_10_per_μm_eV": 2.39, "direct_absorption_at_589_nm_per_μm": 0.007, "efficiency_of_an_ideal_solar_cell_0.5_μm_thick_by_direct_absorption_percent": 14.6}, "structure": {"cell": {"a": 5.745, "b": 7.659, "c": 5.391}, "sites": [["Gd", "4c", 0.0733, 0.25, 0.478], ["Ti", "4a", 0, 0, 0], ["O", "4c", 0.4644, 0.25, 0.6156], ["O", "8d", 0.1921, 0.5551, 0.6934]], "relaxed_in": "r²SCAN+U (U = 1.4 eV on Ti)", "starting_structure": "a calculated one from the Materials Project"}, "ground_state": {"method": "r²SCAN+U", "program": "dft", "energy_above_hull_meV_per_atom": 0, "magnetic_order": "ferrimagnetic"}, "notes_on_the_results": {"notes": ["Every transition is moved up by 0.95 eV, which makes the least direct gap 2.10 eV, as in HSE06. That is also its band gap, to within 0.02 eV.", "The transition across r²SCAN+U's least direct gap, at Γ, is forbidden or nearly so: its Kane energy 2|p|²/m is under 0.01 eV. No transition at that point up to 3.0 eV higher has a mean Kane energy of 1 eV.", "Some polarisation reaches 1 per μm at 2.30 eV, and at 2.51 eV all of them do, a spread of 0.22 eV. By axis, it is first reached at 2.31 eV along a, 2.51 eV along b and 2.30 eV along c.", "Up to 9 eV, the mean ε₂, smoothed, has peaks of 4.3 at 2.8 eV and 5.3 at 6.7 eV.", "Light of 589 nm lies above the direct gap, so the index there is the real part of a complex one, which we haven't tested and which can change fast with the wavelength. The mean index rises by 0.2791 from 656 to 486 nm, for an Abbe number of 5.7, which doesn't count, since the crystal absorbs at or near those wavelengths.", "Sunlight (AM1.5G) offers 12.9 mA/cm² above the band gap of 2.08 eV, of which a film 500 nm thick on a mirror, with no reflection at its front, absorbs 8.9. With only the radiative loss of a perfect absorber with that gap, a film's efficiency would be 14.6%.", "The remaining notes are on the crystal's structure and ground state.", "The lowest calculated mixture of competing phases rests on the fitted energy of Ti, with which that metal's compounds are usually off by 0.1 eV for each of its atoms, and seldom by over 0.3. Alloys and other metal-rich compounds of Ti are left out in r²SCAN+U, and one of them might lower the mixture."]}, "run_times": {"this_property": ["HSE06 single point with band energies (20 atoms, 36 k-points, bands at 1 k-point, spin-polarised): 2.5 min on 16 vCPUs (AMD EPYC).", "r²SCAN+U single point with independent-particle optics, 2 runs (20 atoms, 180 k-points, spin-polarised): 68 s (1 k-point for the optics, 94 empty bands) and 31 min (123 empty bands) on 16 vCPUs.", "Together these used 9.3 vCPU-hours."]}}